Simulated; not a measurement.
{"formula": "Ag5AsS5", "space_group": "C2/m", "property": "optical response and colour of a metal", "method": {"name": "r²SCAN", "program": "dft", "known_error": "In our tests on 21 metals, its reflectance near 633 nm missed the measured one by 4 percentage points in the median, but by 19 to 28 in copper, TiN and AuAl₂, and in an earlier test by 38 in VN."}, "notes": ["The spectrum is that of independent particles, without local fields or spin–orbit coupling. The free electrons' damping isn't calculated, but taken as 0.1 eV. The transitions between bands are smeared by 0.1 eV, and their lifetimes, which would smooth peaks and dips, are left out.", "A reflectance is a flat surface's at normal incidence, and the colour is that of its mirror reflection in daylight. They and ε are means over polarisations. The film is free-standing and has that mean ε, and the sunlight is AM1.5G. The sphere is far smaller than the wavelength, and a value for a range is a mean over photon energy. The dip is the lowest clear local minimum from 390 to 750 nm, and its place is only rough.", "r²SCAN puts the filled d bands of Ag too high, so any transitions from them begin too low, in a true metal by some tenths of an eV.", "The lowest plasmon is taken as the first energy at which ε₁ rises through zero with an ε₂ under 2, or under 5 if that zero is sharp. The strongest peak of energy loss can lie far higher. Over 8 eV ε₁ often grazes zero, so the plasmon can be many eV wide, and another zero could have counted. Its energy hasn't been tested against measurement."], "structure": {"cell": {"a": 11.963, "b": 5.081, "c": 7.331, "beta": 107.88}, "sites": [["Ag", "2a", 0, 0, 0], ["Ag", "4i", 0.3387, 0, 0.6791], ["Ag", "4i", 0.3471, 0, 0.1526], ["As", "2c", 0, 0, 0.5], ["S", "2d", 0, 0.5, 0.5], ["S", "4i", 0.1475, 0, 0.3168], ["S", "4i", 0.1649, 0, 0.8255]], "relaxed_in": "r²SCAN", "starting_structure": "a calculated one from the Alexandria database"}, "values": {"unscreened_plasma_energy_of_free_electrons_eV": 3.62, "least_unscreened_plasma_energy_over_polarisations_eV": 3.01, "polarisation_of_plasmon_and_onset": "in the direction in which the crystal conducts best", "lowest_plasmon_eV": 17.0, "interband_onset_eV": null, "reflectance_percent": {"450 nm": 34, "550 nm": 38, "633 nm": 30, "650 nm": 31}, "permittivity_at_633_nm": {"ε1": 5.3, "ε2": 5.9}, "dip_in_reflectance": {"wavelength_nm": 620, "reflectance_percent": 29}, "interband_ε2": {"0.5 eV": 39, "0.75 eV": 19, "1 eV": 11, "1.25 eV": 6.5, "1.5 eV": 6.0, "2 eV": 5.8, "3 eV": 8.3, "5 eV": 7.1}, "colour_CIELAB": {"L*": 66, "a*": -8, "b*": 1, "C*": 8}, "sunlight_absorbed_by_an_opaque_piece_percent": 55, "daylight_through_a_10_nm_film_percent": 43, "width_of_hyperbolic_range_eV": 0.0, "absorption_of_a_small_sphere_in_water_um2_per_um3": {"400 to 700 nm": 16, "700 to 1350 nm": 13}, "mean_interband_ε2_from_800_to_2500_nm": 14}, "ground_state": {"method": "r²SCAN", "program": "dft", "energy_above_hull_meV_per_atom": 96, "magnetic_order": "none"}, "notes_on_the_results": {"notes": ["The free electrons' plasma energy is 3.62 eV (4.3 along b, 3.4 at 9° from c and 3.0 nearly perpendicular to the bc plane). The plasmon is given for light polarised in the direction in which the crystal conducts best. That polarisation's ε₁ first rises through zero at 1.93 eV, but with an ε₂ of 6.3 that is too damped to count as a plasmon. The lowest zero that is sharp, or has little loss, is the plasmon at 17.00 eV.", "Up to 8 eV, the mean ε₂ of the transitions between bands has local peaks of 11 at 2.3 eV and 12 at 3.6 eV. For light polarised in the direction in which the crystal conducts best, the ε₂ of the transitions between bands is already over 1 at 0.3 eV, the lowest energy that is looked at, so no onset is given. A clear window, in which it stays under 1 just above the plasmon, is looked for only where the plasmon lies under 5 eV.", "At 633 nm, depending on the polarisation, the reflectance runs from 23 to 33%, a contrast of 10 points.", "Between 0.5 and 5 eV, a small sphere of it in water absorbs with its most prominent peak at 1.34 eV, where its cross-section for each volume is 19 μm² per μm³ and ε is −3.1 + 4.2i for the polarisation that absorbs most. By 5 eV that cross-section has risen further, to 60. The sphere's plasmon needs ε₁ near −3.5 and a small ε₂.", "From 3.82 eV to 6.83 eV, ε₁ is negative for one polarisation and positive for another, and that is the widest of several such stretches. But to count as hyperbolic it has to be larger in size than ε₂ in both, and no such range is 0.05 eV wide. Within that stretch it comes nearest at 4.44 eV, where ε is −2.1 + 8.9i at 4° from a and 2.6 + 8.3i along b."]}, "run_times": {"this_property": ["r²SCAN single point with independent-particle optics (11 atoms, 288 k-points, 133 bands, k·p interpolation between the k-points): 36 s on 16 vCPUs (AMD EPYC)."]}}